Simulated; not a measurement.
{"formula": "Cs3Hg2F7", "space_group": "I4/mmm", "property": "Bader charges", "method": {"name": "r²SCAN, with Bader's analysis of the density", "program": "our DFT code", "known_error": "In our tests on over 100 crystals, our DFT code's and VASP's mean charges of an element differed by 0.01 e in the median, and by about 0.3 e at most, in perchlorates, where our DFT code's match a calculation with all the electrons."}, "notes": ["A Bader charge is not an oxidation state: in a salt it's usually smaller, and in an alloy it also counts how the atoms share the space.", "Our own script averages the atoms' charges, and gives any maximum of the density on a bond between two like atoms of a non-metal or metalloid to those atoms.", "The values leave out spin–orbit coupling.", "The remaining notes are on the crystal's structure and ground state.", "The gap of a halide in r²SCAN is typically 25 to 35% too narrow, by our tests.", "With spin–orbit coupling a gap in r²SCAN is usually too narrow, so it needn't be nearer the real one than the gap without."], "values": {"mean_charges_e": {"Cs": 0.92, "Hg": 1.3, "F": -0.76}, "mean_basin_volumes_Å3": {"Cs": 34.9, "Hg": 17.4, "F": 15.7}}, "structure": {"cell": {"a": 4.619, "c": 23.625}, "sites": [["Cs", "2a", 0, 0, 0], ["Cs", "4e", 0, 0, 0.1835], ["Hg", "4e", 0, 0, 0.4032], ["F", "2b", 0, 0, 0.5], ["F", "4e", 0, 0, 0.3079], ["F", "8g", 0, 0.5, 0.0949]], "relaxed_in": "r²SCAN", "starting_structure": "a calculated one, made by putting other elements into a structure from the Materials Project or the Crystallography Open Database and relaxing it with the learned potential PET-OMat"}, "ground_state": {"method": "r²SCAN", "program": "our DFT code", "energy_above_hull_meV_per_atom": 0, "magnetic_order": "none"}, "run_times": {"this_property": ["Our DFT code, r²SCAN single point with Bader charges (12 atoms, 144 k-points): 12 s on 4 vCPUs (Intel Xeon)."]}}